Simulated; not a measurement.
{"formula": "Ag2Au8Ga", "space_group": "C2/m", "property": "Mössbauer parameters", "of": {"nucleus": "197Au"}, "method": {"name": "r²SCAN", "program": "dft", "known_error": "Those of linear gold(I) were 11 to 38% too small, and those of square-planar gold(III) up to 1.9 mm/s off, most of all where the measured one is near zero."}, "notes": ["Spin–orbit coupling is left out, which can move the gradients at and beside Au. In our tests it moved some heavy elements' by next to nothing, and Bi's in Bi₂Se₃ by over half.", "Where the asymmetry is near 1, the signs and Vzz's axis say little."], "caution": "Some of these results are doubtful; see the notes after them.", "values": {"sites": {"Au1": {"isomer_shift_mm_per_s": null, "quadrupole_splitting_mm_per_s": 0.55, "Vzz_1e21_V_per_m2": 4.53, "asymmetry": 0.93, "Vzz_axis": "at 17° to its shortest bond (to Ga)"}, "Au2": {"isomer_shift_mm_per_s": null, "quadrupole_splitting_mm_per_s": -0.6, "Vzz_1e21_V_per_m2": -5.0, "asymmetry": 0.91, "Vzz_axis": "along b"}, "Au3": {"isomer_shift_mm_per_s": null, "quadrupole_splitting_mm_per_s": -0.99, "Vzz_1e21_V_per_m2": -9.03, "asymmetry": 0.42, "Vzz_axis": "at 40° to its shortest bond (to Au)"}, "Au4": {"isomer_shift_mm_per_s": null, "quadrupole_splitting_mm_per_s": -0.82, "Vzz_1e21_V_per_m2": -7.6, "asymmetry": 0.26, "Vzz_axis": "at 33° to its shortest bond (to Au)"}}}, "structure": {"cell": {"a": 14.838, "b": 4.124, "c": 6.517, "beta": 106.79}, "sites": [["Ag", "4i", 0.2749, 0, 0.3693], ["Au", "4i", 0.0895, 0, 0.4348], ["Au", "4i", 0.1817, 0, 0.9075], ["Au", "4i", 0.3666, 0, 0.8281], ["Au", "4i", 0.4521, 0, 0.2769], ["Ga", "2a", 0, 0, 0]], "relaxed_in": "r²SCAN", "starting_structure": "a calculated one from the Alexandria database"}, "ground_state": {"method": "r²SCAN", "program": "dft", "energy_above_hull_meV_per_atom": 32, "magnetic_order": "none"}, "notes_on_the_results": {"notes": ["The parameters are for atoms at rest. Velocities are for the γ ray of 77.3 keV. The splitting has the sign of eQVzz, for the ground level's tabulated quadrupole moment Q of +547 mb (Stone, IAEA, INDC(NDS)-0833, 2021). A site's number counts its element's sites in the structure's order.", "At Au1 the isomer shift comes out as +0.09 mm/s.", "At Au2 the isomer shift comes out as −0.14 mm/s.", "At Au2, a coarser mesh of k-points changes the quadrupole splitting by 0.03 mm/s.", "At Au3 the isomer shift comes out as +0.22 mm/s.", "At Au4 the isomer shift comes out as −0.18 mm/s.", "By Löwdin's projections in the DFT code, Au2's d orbitals hold 9.76 electrons, and dxy + dx²−y² − (dxz + dyz)/2 − dz² is 0.00, with z along the axis of Vzz; Au3's d orbitals hold 9.74 electrons, and dxy + dx²−y² − (dxz + dyz)/2 − dz² is −0.01, with z along the axis of Vzz; Au4's d orbitals hold 9.75 electrons, and dxy + dx²−y² − (dxz + dyz)/2 − dz² is 0.00, with z along the axis of Vzz. These counts move charge from anions to cations, so they compare only between sites with like neighbours, and to about 0.03 electron. A positive imbalance makes Vzz more positive, but uneven p orbitals, which aren't counted, often outweigh it.", "The isomer shift is against a source in Pt, from the density at the nucleus by a straight line that is fitted to the measured shifts of 12 sites. It misses those by nearly a fifth of their range, so the shift isn't given as a value."]}, "run_times": {"this_property": ["r²SCAN single point with electric field gradients (11 atoms, 1,080 k-points): 33 s on 16 vCPUs (Intel Xeon).", "r²SCAN single point with electric field gradients on a coarser k-mesh as a check (11 atoms, 450 k-points): 27 s on 4 vCPUs (Intel Xeon).", "r²SCAN single point (11 atoms, 450 k-points): 18 s on 16 vCPUs (AMD EPYC).", "Together these used 15 vCPU-minutes."]}}